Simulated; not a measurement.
{"material": "amorphous Zr₇₈Ni₂₂", "nominal_atomic_percent": {"Ni": 22.0, "Zr": 78.0}, "how_its_cells_were_made": "The learned potential PET-MAD-S 1.6 cooled 6 melts of about 100 atoms (starting temperature 1800 to 2100 K) at 14 to 16 K/ps, with its pressure corrected to DFT's, to 45% of their starting temperature, and then to 300 K in a few ps. VASP, in r²SCAN at one k-point, without spin, then relaxed each glass's atoms and volume at 0 K. So fast a quench leaves more disorder than a real glass has, and the composition may really crystallise or unmix.", "cell": "Number 2 of 6. One cell's values scatter about the glass's.", "atoms_in_the_cell": {"Ni": 22, "Zr": 78}, "structure": {"method": "A learned potential's quench, relaxed in r²SCAN by VASP.", "cubic_cell_side_angstrom": 12.647, "positions_angstrom": {"Ni": [[2.59, 9.17, 9.61], [10.04, 9.76, 1.23], [8.76, 1.45, 6.03], [8.73, 7.67, 1.94], [3.35, 0.32, 10.71], [8.58, 1.46, 10.73], [9.42, 1.49, 1.89], [5.23, 3.91, 0.04], [6.42, 8.42, 2.59], [4.26, 10.93, 5.94], [11.01, 10.58, 8.27], [6.56, 12.41, 1.71], [10.47, 4.7, 8.85], [7.77, 10.27, 1.95], [8.28, 6.58, 5.83], [6.84, 3.32, 10.54], [1.49, 3.49, 10.36], [4.24, 1.34, 8.36], [8.3, 7.29, 10.53], [8.03, 3.66, 2.81], [8.43, 12.59, 8.23], [12.38, 9.14, 0.49]], "Zr": [[10.46, 1.93, 12.28], [3.49, 11.43, 8.85], [11.77, 11.87, 0.37], [10.65, 7.15, 9.57], [0.72, 7.75, 11.23], [10.23, 4.13, 6.45], [8.65, 11.43, 5.95], [2.05, 8.39, 1.67], [8.4, 11.88, 12.57], [2.71, 3.42, 8.06], [7.31, 8.64, 12.5], [6.55, 8.53, 6.16], [7.36, 3.82, 5.53], [0.21, 0.25, 4.57], [7.5, 5.6, 0.89], [0.35, 5.4, 8.86], [10.54, 9.67, 11.23], [9.75, 11.79, 3.0], [6.41, 6.27, 3.8], [11.05, 0.43, 7.12], [4.45, 3.31, 5.48], [0.47, 10.76, 9.98], [12.38, 2.18, 1.95], [4.53, 0.67, 0.41], [3.18, 6.35, 9.13], [8.01, 10.43, 9.83], [5.86, 5.77, 10.88], [1.15, 10.99, 6.82], [0.0, 10.5, 2.74], [5.49, 10.9, 11.39], [10.36, 2.31, 4.21], [0.49, 5.82, 1.4], [11.4, 7.87, 2.73], [11.38, 10.09, 5.47], [10.52, 12.49, 10.12], [4.83, 10.29, 1.53], [0.33, 2.83, 6.43], [5.85, 8.17, 9.1], [9.25, 8.9, 7.53], [0.33, 8.38, 8.01], [11.65, 2.56, 9.44], [4.73, 6.58, 1.27], [4.54, 0.81, 3.58], [8.01, 5.81, 8.17], [2.33, 10.9, 12.36], [1.08, 8.1, 4.72], [4.17, 8.23, 4.07], [1.21, 0.78, 8.65], [1.92, 0.3, 1.91], [12.36, 4.88, 4.15], [2.62, 5.51, 11.86], [2.08, 2.72, 3.94], [9.43, 5.69, 3.84], [5.02, 6.12, 6.64], [3.42, 8.74, 7.1], [6.28, 0.69, 9.95], [8.63, 2.49, 8.41], [3.96, 8.33, 11.57], [1.03, 1.25, 11.74], [6.22, 10.91, 4.19], [2.61, 3.32, 1.01], [9.07, 4.52, 11.0], [2.68, 10.8, 3.96], [2.84, 5.62, 3.39], [11.2, 6.82, 6.31], [7.46, 1.19, 3.62], [3.96, 2.83, 10.79], [5.72, 3.66, 8.3], [7.29, 2.29, 0.33], [1.87, 5.82, 6.31], [6.11, 10.94, 7.73], [12.21, 4.51, 11.8], [10.22, 4.32, 1.41], [2.99, 0.6, 6.18], [6.18, 0.88, 6.5], [8.84, 8.91, 4.2], [5.38, 3.68, 2.56], [10.3, 7.08, 12.64]]}}, "density": {"method": "The volume that VASP's r²SCAN gave after the learned potential's quench.", "known_error": "Against 31 measured amorphous metals it was 3% high on average, and its root-mean-square error in a change was 9%.", "g_per_cm3": 6.9}, "resistivity": {"method": "Calculated by the Kubo–Greenwood formula, in r²SCAN without spin, by our plane-wave PAW DFT code, at 500 eV on a shifted 3×3×3 mesh. The formula's delta function is broadened to a half-width of 0.1 eV at 1/e of its height. The conductivity is averaged over the axes. The structure is VASP's relaxed one, with no thermal motion, so the temperature enters only by the Fermi function. Spin–orbit coupling, localisation beyond the cell, and a real sample's impurities, voids and surfaces are left out.", "known_error": "It narrowly missed our bar on 93 measured amorphous metals with under 40% of Mn, Fe and Co. It was about 10% low on average, and the root-mean-square error of the logarithm was 26% (32% among films), against 53% for one constant. By a split made afterwards, the 71 that are based on transition metals give 21% against 28%, with 83% of clearly different pairs in the right order, where our bar is 85%. All ten that measure over 300 µΩ cm came out at 0.4 to 0.7 of that. Only one of the 93 held nitrogen, and none was a boride or phosphide of an early transition metal.", "cautions": ["Some of these results are doubtful; see the notes after them."], "at_300_k_microohm_cm": 155.0, "at_other_broadenings_microohm_cm": {"0.05 eV": 160.0, "0.2 eV": 150.0, "0.4 eV": 144.0}, "notes_on_the_results": {"cautions": ["In this cell, the program found no broadening at which the conductivity is level at 300 K.", "Among the checked alloys that were calculated at 100 to 200 µΩ cm, one constant did as well as this method (22%), so a small difference from another such alloy may not be real."]}}, "density_of_states": {"method": "Our sums over the same levels, in r²SCAN without spin, by our plane-wave PAW DFT code, each broadened by exp(−x²/s²) with s = 0.15 eV, and counting both spins.", "known_error": "It wasn't checked against measurements. A measured Sommerfeld coefficient is larger than the bare one, by the electrons' coupling to vibrations and spins.", "at_the_fermi_level_per_ev_and_atom": 1.0}, "run_times": ["r²SCAN ground state and Kubo–Greenwood sums in our DFT code (100 atoms): 403 s on 16 vCPUs (AMD EPYC)."]}